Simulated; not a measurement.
{"formula": "Au4Sn", "space_group": "C2/m", "property": "Mössbauer parameters", "of": {"nucleus": "197Au"}, "method": {"name": "r²SCAN", "program": "dft", "known_error": "Those of linear gold(I) were 11 to 38% too small, and those of square-planar gold(III) up to 1.9 mm/s off, most of all where the measured one is near zero."}, "notes": ["Spin–orbit coupling is left out, which can move the gradients at and beside Au and Sn. In our tests it moved some heavy elements' by next to nothing, and Bi's in Bi₂Se₃ by over half.", "Where the asymmetry is near 1, the signs and Vzz's axis say little."], "structure": {"cell": {"a": 9.415, "b": 4.043, "c": 6.628, "beta": 132.2}, "sites": [["Au", "4i", 0.1949, 0, 0.7998], ["Au", "4i", 0.3932, 0, 0.5865], ["Sn", "2a", 0, 0, 0]], "relaxed_in": "r²SCAN", "starting_structure": "a calculated one from the Alexandria database"}, "values": {"sites": {"Au1": {"isomer_shift_mm_per_s": null, "quadrupole_splitting_mm_per_s": 0.57, "Vzz_1e21_V_per_m2": 5.18, "asymmetry": 0.48, "Vzz_axis": "at 47° to its shortest bond (to Sn)"}, "Au2": {"isomer_shift_mm_per_s": null, "quadrupole_splitting_mm_per_s": 1.04, "Vzz_1e21_V_per_m2": 8.68, "asymmetry": 0.89, "Vzz_axis": "at 53° to its shortest bond (to Au)"}}}, "ground_state": {"method": "r²SCAN", "program": "dft", "energy_above_hull_meV_per_atom": 57, "magnetic_order": "none"}, "notes_on_the_results": {"notes": ["The parameters are for atoms at rest. Velocities are for the γ ray of 77.3 keV. The splitting has the sign of eQVzz, for the ground level's tabulated quadrupole moment Q of +547 mb (Stone, IAEA, INDC(NDS)-0833, 2021). A site's number counts its element's sites in the structure's order.", "At Au1 the isomer shift comes out as +0.04 mm/s.", "At Au2 the isomer shift comes out as −0.09 mm/s.", "By Löwdin's projections in the DFT code, Au1's d orbitals hold 9.73 electrons, and dxy + dx²−y² − (dxz + dyz)/2 − dz² is 0.00, with z along the axis of Vzz; Au2's d orbitals hold 9.74 electrons, and dxy + dx²−y² − (dxz + dyz)/2 − dz² is +0.01, with z along the axis of Vzz. These counts move charge from anions to cations, so they compare only between sites with like neighbours, and to about 0.03 electron. A positive imbalance makes Vzz more positive, but uneven p orbitals, which aren't counted, often outweigh it.", "The isomer shift is against a source in Pt, from the density at the nucleus by a straight line that is fitted to the measured shifts of 12 sites. It misses those by nearly a fifth of their range, so the shift isn't given as a value."]}, "run_times": {"this_property": ["r²SCAN single point with electric field gradients (5 atoms, 4,400 k-points): 32 s on 16 vCPUs (Intel Xeon).", "r²SCAN single point with electric field gradients on a coarser k-mesh as a check (5 atoms, 2,048 k-points): 68 s on 4 vCPUs (Intel Xeon).", "r²SCAN single point (5 atoms, 1,008 k-points): 38 s on 4 vCPUs (AMD EPYC).", "Together these used 16 vCPU-minutes."]}}